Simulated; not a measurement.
{"material": "amorphous SiO₂/largely crystalline HfO₂ with an oxide layer of 75% Al and 25% V", "family": "dipole layers between amorphous silica and largely crystalline hafnia", "design": {"dopant": "V", "codopant": "Al", "share": 75}, "added_cations_1e14_per_cm2": {"Al": 5.44, "V": 1.81}, "method": "Learned potentials made this structure. NEP89 quenched the two films, and PET-MAD relaxed them, and then, with every mass set to 25 u, melted the middle of the stack at 5000 K, held it at 3200 K for 4.5 ps, cooled it to 1400 K in 9 ps and then to 100 K, and relaxed it. r²SCAN at 500 eV (PAW, Γ point, dipole correction) then relaxed it for up to 12 steps, towards 0.12 eV/Å. Atoms tagged 0 stayed where the potentials put them, and those tagged 2 moved as one body. The undoped stacks' and crystalline oxides' values were calculated beforehand in the DFT code, with the same PAW files. A threshold shift is the vacuum step of a blank, which is the same stack with a layer of HfO₂, less this stack's.", "check_against_measurements": "This method missed its check: for six elements, differences between mean shifts were 0.32 V off, where 0.25 was allowed and predicting no change gives 0.44. That supports a large change's direction, and not its size. The other quantities are unchecked. Measured with Al alone, in other stacks: +40 mV for each 10¹⁴/cm² (Suarez-Segovia et al., IEEE Electron Device Letters), and +0.12 V for 0.56 nm of its oxide (Zheng et al., IEEE Transactions on Electron Devices, 2022). No measured shift was compared for V.", "limits": "There is no silicon channel, gate metal or fixed charge, and the layer was put at the interface by hand. The potentials have no explicit long-range electrostatics. PET-MAD's energies favour large dipoles more than r²SCAN's do, so it probably exaggerates differences between layers. The slab's free faces can set its gap. The melt's height is fixed by an assumed volume for each oxide, which the added thickness mostly repeats.", "note": "This is one small glass. Its step scatters from glass to glass by 0.6 to 1.2 V, depending on the layer, so only the mean of many is a prediction. A state's shares are as the DFT code divides it among the atoms, and another division would give other shares.", "zero_of_the_shifts": "The blank only adds HfO₂ to HfO₂, which should shift nothing, yet its vacuum step lies 0.26 ± 0.05 V from that of the stack with no layer, for an unknown cause. So the zero of these shifts is unsure by about that much, and those from the blank were mostly more negative than the measured ones.", "threshold_shift_of_all_cells_V": {"mean": 0.284, "standard_error": 0.077, "cells": 127, "mean_from_the_stack_with_no_layer": 0.555}, "r2SCAN": {"vacuum_step_hafnia_less_silica_eV": -2.35, "slab_gap_eV": 2.187, "highest_filled_state_shares": {"O": 0.95, "Si": 0.04, "Hf": 0.0, "V": 0.0, "Al": 0.01}, "lowest_empty_state_shares": {"O": 0.29, "Si": 0.0, "Hf": 0.05, "V": 0.66, "Al": 0.0}, "threshold_shift_V": 1.334, "largest_force_left_eV_per_angstrom": 0.093, "dopants": {"Al": {"effective_coordination_number": 4.06, "oxygen_bond_angstrom": 1.778, "share_of_its_oxygens_on_Si": 0.57, "share_of_its_oxygens_on_Hf": 0.57}, "V": {"effective_coordination_number": 3.73, "oxygen_bond_angstrom": 1.694, "share_of_its_oxygens_on_Si": 0.38, "share_of_its_oxygens_on_Hf": 0.5}}, "Si_O_Si_bridges": 39, "oxygens_on_one_Si": 18, "O_O_bonds": 0}, "structure_from_the_learned_potentials": {"cell_angstrom": [10.5, 10.5, 29.0], "elements": "O Si O O O Si Si Si Si O O Si O O O O Si O O O O O O Si O Si O O O O O Si O O O O Si O O Si O O Si O Si Si O O O Si Si Si Si O Si Si O Si O O O Si Si O O O O O O O O O O Hf O O O Hf Hf Hf O O O Hf O O O O Hf Hf Hf Hf O Hf Hf O O O O O Hf Hf O O O Hf Hf Hf O O O O O O O Hf O O O O O O O Hf O O Hf Hf Hf O O Hf O O O O Hf O O O O O O Hf V O O O O O O O O O O Al Al Al Al O O O Al V O Al", "tags": "1001110111111100000110001101011101111010101110000101000111010000011100012222111221212111111121221122212122212222111211122112121221112211221122121111111111111111111111", "positions_angstrom": [[0.466, 7.369, 13.271], [4.524, 10.298, 5.855], [1.972, 4.996, 6.401], [3.577, 1.899, 12.067], [3.225, 2.136, 9.353], [7.88, 1.429, 15.541], [3.104, 3.962, 6.972], [9.705, 7.759, 12.344], [8.803, 0.37, 12.774], [1.256, 8.638, 10.091], [3.259, 10.262, 9.999], [1.958, 10.34, 13.855], [7.425, 0.683, 11.997], [7.674, 2.609, 10.136], [4.598, 0.019, 7.493], [3.506, 0.895, 5.192], [0.924, 6.164, 6.867], [7.426, 4.479, 6.249], [9.435, 8.549, 8.565], [5.713, 1.02, 10.035], [9.343, 9.356, 12.465], [1.912, 10.171, 6.797], [0.801, 6.593, 8.436], [9.848, 1.529, 6.2], [6.496, 8.094, 15.204], [5.124, 7.722, 10.45], [3.828, 8.836, 5.631], [9.827, 1.618, 12.535], [4.62, 3.964, 6.304], [1.31, 3.34, 12.478], [4.872, 6.267, 9.765], [0.091, 7.72, 9.426], [3.237, 8.404, 8.15], [9.189, 1.332, 16.553], [3.069, 5.033, 17.671], [0.057, 7.879, 18.657], [2.61, 2.649, 13.126], [7.57, 10.186, 7.449], [9.793, 3.804, 10.931], [2.565, 8.672, 6.676], [8.381, 0.435, 14.36], [9.697, 3.078, 6.606], [7.288, 1.098, 10.432], [9.52, 4.146, 13.555], [5.99, 6.654, 14.684], [2.15, 1.126, 6.075], [9.974, 0.565, 7.513], [9.91, 5.659, 6.483], [6.497, 2.114, 6.836], [4.742, 4.753, 9.277], [7.138, 0.727, 6.265], [2.516, 9.161, 10.966], [8.919, 4.444, 6.954], [8.658, 4.427, 8.573], [4.135, 9.626, 8.778], [8.388, 4.045, 10.126], [5.407, 8.857, 9.332], [10.193, 3.237, 12.392], [6.092, 4.233, 8.451], [2.159, 1.429, 14.076], [2.488, 2.455, 6.971], [8.942, 10.105, 8.331], [6.124, 3.7, 6.907], [1.508, 7.546, 6.193], [8.492, 1.073, 5.42], [7.492, 5.085, 10.932], [8.457, 0.183, 9.755], [9.827, 7.229, 10.799], [3.309, 4.565, 8.437], [6.03, 0.002, 5.319], [0.724, 1.404, 5.343], [4.781, 3.773, 10.583], [3.662, 2.582, 21.99], [5.412, 3.699, 22.271], [0.165, 5.109, 21.789], [5.406, 5.07, 23.74], [4.669, 6.275, 15.526], [7.163, 9.924, 19.638], [7.224, 4.922, 19.499], [7.165, 1.116, 23.381], [7.163, 10.359, 21.799], [1.462, 1.128, 19.794], [1.911, 10.32, 23.753], [3.605, 4.696, 15.687], [7.16, 7.833, 21.982], [4.886, 6.402, 19.489], [2.132, 6.413, 19.67], [8.493, 6.773, 12.969], [1.692, 6.533, 17.522], [3.721, 8.018, 19.679], [10.471, 6.145, 19.954], [2.487, 9.578, 16.547], [3.65, 5.11, 21.789], [9.217, 2.502, 18.428], [8.916, 3.698, 22.274], [8.909, 5.072, 23.741], [8.952, 3.878, 20.02], [5.514, 3.936, 20.098], [8.918, 10.32, 23.751], [5.413, 10.32, 23.754], [5.41, 8.95, 22.281], [3.742, 4.796, 19.588], [3.659, 10.358, 21.797], [8.925, 8.966, 16.314], [0.165, 2.583, 21.992], [3.656, 6.361, 23.375], [1.913, 3.7, 22.278], [0.206, 9.868, 19.546], [0.164, 10.36, 21.793], [0.158, 7.834, 21.985], [5.416, 2.263, 23.8], [1.905, 7.513, 23.804], [7.44, 3.313, 17.964], [9.573, 6.353, 15.586], [6.255, 1.026, 19.003], [3.664, 1.113, 23.381], [5.195, 3.584, 16.558], [8.536, 6.525, 19.642], [5.384, 9.045, 20.162], [1.915, 2.262, 23.808], [5.41, 7.51, 23.803], [5.772, 6.295, 13.156], [7.502, 2.936, 15.334], [7.157, 6.363, 23.37], [10.467, 5.522, 18.073], [7.155, 5.109, 21.785], [5.18, 1.721, 17.573], [8.91, 8.951, 22.277], [0.164, 1.112, 23.381], [7.216, 8.668, 18.007], [6.664, 0.525, 16.25], [8.838, 7.157, 17.516], [7.166, 2.584, 21.987], [8.906, 7.513, 23.802], [0.678, 2.812, 17.879], [1.845, 3.84, 20.133], [1.908, 8.951, 22.278], [3.658, 7.834, 21.99], [3.424, 3.691, 14.03], [7.34, 5.709, 17.57], [1.909, 5.071, 23.751], [8.914, 2.263, 23.808], [1.956, 9.021, 20.193], [0.158, 6.365, 23.374], [4.304, 2.083, 10.484], [0.767, 10.283, 17.531], [3.849, 0.386, 17.182], [1.931, 9.868, 12.306], [6.51, 7.799, 11.21], [3.108, 9.553, 14.682], [1.78, 5.634, 15.563], [8.951, 9.072, 20.243], [1.183, 7.96, 16.164], [0.648, 10.132, 14.81], [3.699, 8.074, 11.24], [7.138, 9.247, 16.306], [0.669, 6.865, 14.901], [6.899, 4.237, 16.43], [10.088, 10.276, 16.171], [9.077, 0.793, 19.264], [3.175, 8.102, 17.758], [7.133, 5.444, 15.058], [8.74, 5.503, 14.27], [1.906, 2.492, 19.016], [3.608, 2.656, 18.632], [7.027, 6.365, 11.954]]}, "structure_after_r2SCAN": {"cell_angstrom": [10.5, 10.5, 29.0], "elements": "O Si O O O Si Si Si Si O O Si O O O O Si O O O O O O Si O Si O O O O O Si O O O O Si O O Si O O Si O Si Si O O O Si Si Si Si O Si Si O Si O O O Si Si O O O O O O O O O O Hf O O O Hf Hf Hf O O O Hf O O O O Hf Hf Hf Hf O Hf Hf O O O O O Hf Hf O O O Hf Hf Hf O O O O O O O Hf O O O O O O O Hf O O Hf Hf Hf O O Hf O O O O Hf O O O O O O Hf V O O O O O O O O O O Al Al Al Al O O O Al V O Al", "tags": "1001110111111100000110001101011101111010101110000101000111010000011100012222111221212111111121221122212122212222111211122112121221112211221122121111111111111111111111", "positions_angstrom": [[0.542, 7.006, 13.3], [4.524, 10.298, 5.855], [1.972, 4.996, 6.401], [3.621, 1.659, 11.961], [3.441, 2.044, 9.233], [8.116, 0.921, 15.566], [3.104, 3.962, 6.972], [9.809, 7.488, 12.362], [8.942, 0.108, 12.724], [1.216, 8.632, 10.099], [3.248, 10.209, 10.013], [2.178, 10.038, 13.914], [7.534, 0.508, 12.032], [7.7, 2.564, 10.214], [4.598, 0.019, 7.493], [3.506, 0.895, 5.192], [0.924, 6.164, 6.867], [7.426, 4.479, 6.249], [9.435, 8.549, 8.565], [5.8, 0.94, 10.093], [9.497, 9.1, 12.425], [1.912, 10.171, 6.797], [0.801, 6.593, 8.436], [9.848, 1.529, 6.2], [6.675, 7.589, 15.309], [5.135, 7.676, 10.446], [3.828, 8.836, 5.631], [9.948, 1.363, 12.461], [4.62, 3.964, 6.304], [1.41, 3.072, 12.492], [4.923, 6.234, 9.739], [0.077, 7.692, 9.425], [3.237, 8.404, 8.15], [9.402, 0.756, 16.602], [3.228, 4.405, 17.679], [0.268, 7.204, 18.653], [2.717, 2.354, 13.095], [7.57, 10.186, 7.449], [9.907, 3.613, 10.878], [2.565, 8.672, 6.676], [8.605, 0.035, 14.324], [9.697, 3.078, 6.606], [7.369, 1.035, 10.497], [9.606, 3.867, 13.489], [6.115, 6.186, 14.757], [2.15, 1.126, 6.075], [9.974, 0.565, 7.513], [9.91, 5.659, 6.483], [6.497, 2.114, 6.836], [4.742, 4.726, 9.272], [7.138, 0.727, 6.265], [2.522, 9.072, 10.944], [8.919, 4.444, 6.954], [8.658, 4.427, 8.573], [4.135, 9.626, 8.778], [8.483, 3.971, 10.126], [5.406, 8.843, 9.36], [10.297, 2.984, 12.324], [6.092, 4.233, 8.451], [2.327, 1.139, 14.092], [2.488, 2.455, 6.971], [8.942, 10.105, 8.331], [6.124, 3.7, 6.907], [1.508, 7.546, 6.193], [8.492, 1.073, 5.42], [7.629, 5.029, 10.944], [8.527, 0.164, 9.774], [9.894, 7.057, 10.786], [3.309, 4.565, 8.437], [6.03, 0.002, 5.319], [0.724, 1.404, 5.343], [4.785, 3.758, 10.599], [3.874, 1.818, 22.02], [5.624, 2.935, 22.301], [0.377, 4.345, 21.82], [5.617, 4.306, 23.77], [4.814, 5.78, 15.621], [7.374, 9.25, 19.69], [7.417, 4.241, 19.53], [7.377, 0.352, 23.411], [7.375, 9.595, 21.829], [1.735, 0.412, 19.887], [2.123, 9.556, 23.783], [3.807, 4.16, 15.708], [7.371, 7.069, 22.012], [5.086, 5.699, 19.484], [2.349, 5.734, 19.694], [8.558, 6.561, 13.006], [1.884, 5.947, 17.503], [3.928, 7.33, 19.679], [10.711, 5.401, 19.962], [2.708, 9.023, 16.525], [3.862, 4.346, 21.82], [9.375, 1.817, 18.478], [9.128, 2.934, 22.304], [9.121, 4.309, 23.771], [9.138, 3.164, 20.065], [5.708, 3.232, 20.115], [9.129, 9.556, 23.781], [5.624, 9.557, 23.784], [5.622, 8.187, 22.311], [3.924, 4.11, 19.591], [3.871, 9.594, 21.827], [9.155, 8.449, 16.37], [0.376, 1.819, 22.022], [3.868, 5.597, 23.405], [2.125, 2.936, 22.308], [0.428, 9.162, 19.59], [0.376, 9.596, 21.823], [0.37, 7.07, 22.015], [5.628, 1.499, 23.831], [2.117, 6.749, 23.835], [7.587, 2.654, 18.007], [9.73, 5.879, 15.597], [6.436, 0.328, 19.04], [3.876, 0.35, 23.411], [5.394, 3.019, 16.553], [8.781, 5.812, 19.682], [5.615, 8.309, 20.196], [2.127, 1.499, 23.838], [5.622, 6.746, 23.833], [5.878, 5.971, 13.212], [7.788, 2.441, 15.378], [7.369, 5.599, 23.4], [10.704, 4.856, 18.068], [7.367, 4.345, 21.816], [5.423, 1.141, 17.616], [9.122, 8.187, 22.307], [0.376, 0.348, 23.411], [7.45, 8.036, 18.037], [6.915, -0.001, 16.28], [9.028, 6.556, 17.56], [7.378, 1.82, 22.017], [9.118, 6.749, 23.832], [0.848, 2.1, 17.978], [2.036, 3.136, 20.172], [2.12, 8.187, 22.308], [3.87, 7.07, 22.021], [3.613, 3.362, 13.961], [7.58, 5.064, 17.598], [2.121, 4.307, 23.782], [9.126, 1.5, 23.838], [2.15, 8.289, 20.236], [0.37, 5.601, 23.405], [4.423, 2.046, 10.452], [1.012, 9.663, 17.625], [4.091, -0.187, 17.19], [1.989, 9.645, 12.367], [6.466, 7.7, 11.31], [3.354, 9.212, 14.663], [1.948, 5.09, 15.557], [9.164, 8.36, 20.272], [1.419, 7.413, 16.133], [0.964, 9.755, 14.979], [3.688, 7.972, 11.198], [7.379, 8.724, 16.371], [0.84, 6.342, 14.875], [7.096, 3.683, 16.435], [10.336, 9.729, 16.278], [9.259, 0.104, 19.306], [3.368, 7.513, 17.782], [7.25, 4.96, 15.066], [8.816, 5.192, 14.226], [2.108, 1.774, 19.066], [3.8, 2.025, 18.648], [7.057, 6.25, 11.974]]}, "run_times": ["melt and quench of 2 cells with the learned potential PET-MAD, 64 runs (166 atoms): 2,394 to 5,449 s each on 4 vCPUs (AMD EPYC, Intel Xeon).", "r²SCAN relaxation, 128 runs (166 atoms): 111 to 646 s each on 16 vCPUs (AMD EPYC, Intel Xeon).", "HSE06 single point, 4 runs (166 atoms): 408 to 1,117 s each on 16 vCPUs (AMD EPYC, Intel Xeon)."]}